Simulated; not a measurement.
{"formula": "SrIrCuGa", "space_group": "R3m", "property": "Bader charges", "method": {"name": "r²SCAN, with Bader's analysis of the density", "program": "our DFT code", "known_error": "In our tests on over 100 crystals, our DFT code's and VASP's mean charges of an element differed by 0.01 e in the median, and by about 0.3 e at most, in perchlorates, where our DFT code's match a calculation with all the electrons."}, "notes": ["A Bader charge is not an oxidation state: in a salt it's usually smaller, and in an alloy it also counts how the atoms share the space.", "Our own script averages the atoms' charges, and gives any maximum of the density on a bond between two like atoms of a non-metal or metalloid to those atoms.", "Electrons between the atoms, as in an electride, count as an atom's unless the density has a maximum there.", "The values leave out spin–orbit coupling."], "values": {"mean_charges_e": {"Sr": 1.38, "Ir": -1.44, "Cu": -0.19, "Ga": 0.26}, "mean_basin_volumes_Å3": {"Sr": 20.7, "Ir": 28.5, "Cu": 18.2, "Ga": 18.1}}, "structure": {"cell": {"a": 4.308, "c": 15.968}, "sites": [["Sr", "3a", 0, 0, 0], ["Ir", "3a", 0, 0, 0.1921], ["Cu", "3a", 0, 0, 0.8136], ["Ga", "3a", 0, 0, 0.5156]], "relaxed_in": "r²SCAN", "starting_structure": "a calculated one from the Alexandria database"}, "ground_state": {"method": "r²SCAN", "program": "our DFT code", "energy_above_hull_meV_per_atom": 58, "magnetic_order": "none"}, "run_times": {"this_property": ["Our DFT code, r²SCAN single point with Bader charges (4 atoms, 2,560 k-points): 35 s on 4 vCPUs (AMD EPYC)."]}}